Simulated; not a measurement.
{"formula": "SrAu2(SO4)4", "space_group": "C2/c", "property": "surface energy and band edges", "of": {"face": "(0 2 1)", "terminations": ["O, with half a plane of O at 0.41 Å, SO at 0.78 Å, half a plane of Au at 1.49 Å, SO at 2.21 Å, O (out of SO) at 2.37 Å, 3 O (out of 4 O) at 2.56 Å, O at 2.98 Å and S at 3.88 Å beneath it as cut", "O, with O at 0.58 Å, O (out of 4 O) at 0.67 Å, S (out of SO) at 0.90 Å, O at 1.25 Å, half a plane of Au at 1.78 Å, O at 2.31 Å, SO at 2.66 Å, half a plane of O at 2.86 Å, O at 2.98 Å and O at 3.56 Å beneath it as cut"]}, "method": {"name": "r²SCAN on a slab", "program": "dft"}, "notes": ["The cut isn't flat, but goes round some atoms.", "The slab's two sides differ, so its energy and stress are their means, and any pair of numbers is in the order of the terminations.", "The slab is bare and stoichiometric. A learned potential (PET-OMat) chose its cut and starting positions, from which r²SCAN relaxed it, with its middle held.", "The values leave out spin–orbit coupling.", "The remaining notes are on the crystal's structure and ground state.", "In our tests on compounds of Rh, Ir, Pd, Pt or Au with oxygen or a halogen, the gap in r²SCAN was typically 30 to 50% narrower than HSE06's, which may itself be too wide."], "caution": "Some of these results are doubtful; see the notes after them.", "values": {"mean_surface_energy_J_per_m2": null, "ionisation_energy_eV": null, "electron_affinity_eV": null}, "structure": {"cell": {"a": 9.8, "b": 15.754, "c": 10.566, "beta": 115.29}, "sites": [["Sr", "4e", 0, 0.371, 0.25], ["Au", "4a", 0, 0, 0], ["Au", "4c", 0.25, 0.25, 0], ["S", "8f", 0.0672, 0.1948, 0.5337], ["S", "8f", 0.2056, 0.4436, 1.005], ["O", "8f", 0.0068, 0.1186, 0.4348], ["O", "8f", 0.0365, 0.2116, 0.8944], ["O", "8f", 0.0584, 0.2643, 0.4418], ["O", "8f", 0.1267, 0.0386, 0.9037], ["O", "8f", 0.1404, 0.428, 0.1013], ["O", "8f", 0.1439, 0.4886, 0.4053], ["O", "8f", 0.1928, 0.3653, 0.9143], ["O", "8f", 0.2119, 0.1768, 0.6465]], "relaxed_in": "r²SCAN", "starting_structure": "a calculated one from the Materials Project", "slab": {"atoms": 138, "thickness_A": 18.2, "surface_cell": {"a": 9.8, "b": 12.39, "gamma": 88.2}}}, "ground_state": {"method": "r²SCAN", "program": "dft", "energy_above_hull_meV_per_atom": 0, "magnetic_order": "none"}, "notes_on_the_results": {"notes": ["More than 3.5 Å below the face, neighbouring atoms move 2.1 Å against each other as the slab relaxes, so it may no longer be a piece of this crystal. So its figures are unreliable, and none is given as a value.", "The cut breaks 3.3 Au–O (2.00 Å) and 3.3 Sr–O (2.48 to 2.66 Å) bonds per nm², for the two new faces together."], "on_the_method": {"known_error": "None applies, since it gives no value."}}, "run_times": {"this_property": ["The learned potential PET-OMat, first guess at the structure, which DFT may not use (46 atoms): 22 s on 4 vCPUs (AMD EPYC).", "The learned potential PET-OMat, screening and relaxations of candidate slabs, 8 runs: from 8 s (at most 128 atoms) to 15 min (at most 200 atoms, 8 faces) on 16 vCPUs, summing to 51 min.", "r²SCAN single point, 28 runs: from 15 s (46 atoms, 3×3×3 k-mesh) to 12 min (184 atoms, 24 k-points, cell with vacuum) on 16 vCPUs (AMD EPYC), summing to 95 min.", "r²SCAN single point (230 atoms, 24 k-points, cell with vacuum): 8.7 min on 32 vCPUs (AMD EPYC).", "r²SCAN relaxation in a fixed cell, 2 runs (cell with vacuum): 3.2 min (92 atoms, 4 k-points, 11 steps) and 13 min (138 atoms, 6 k-points, 23 steps) on 16 vCPUs (AMD EPYC).", "r²SCAN single point with band energies, 3 runs: from 12 s (46 atoms, 20 k-points, bands at 1 k-point) to 6.4 min (138 atoms, 9 k-points, bands at 14 k-points, cell with vacuum) on 16 vCPUs (AMD EPYC), summing to 6.8 min.", "HSE06 single point with band energies (46 atoms, 20 k-points, bands at 1 k-point): 35 s on 32 vCPUs (AMD EPYC).", "Together these used 50 vCPU-hours.", "These runs were for 7 cuts of its faces together."]}}